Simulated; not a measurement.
{"guest": "Pd", "face": "CoSi₂(111)", "about": "Pd in place of Si, from the face inwards. That bears on whether it gathers at the face of a growing film of CoSi2, or is buried in it. The face was cut from the crystal with a = 5.35 Å, with Si outermost. ", "method": "Plane-wave PAW DFT in VASP 6.6.1, with its usual datasets at 450 eV. rev-vdW-DF2 made the structures, from the proposals of the learned potential PET-MAD. RPBE, BEEF-vdW and r²SCAN+rVV10 are single points on those, with all lengths scaled to each one's own lattice. The face is an ideal one, in a small cell with no other defect, and energies are electronic unless they say otherwise. The slab is Co16Si32, 10.7 Å thick with its lowest 12 atoms held, in a cell of 0.50 nm² by 24.3 Å. Its k-mesh is 3×3 for structures and 5×5 for energies, which are extrapolated from a Gaussian smearing of 0.2 eV, and have a dipole correction. The slab's runs have no spin, and each state was tested for a magnet from one start in rev-vdW-DF2. Against rev-vdW-DF2's, lengths are +0.7% in RPBE, +0.2% in BEEF-vdW, -0.7% in r²SCAN+rVV10. The guest is counted from solid Pd, and the atom that it replaces from solid Si, which needn't be in equilibrium with this compound.", "search": "One Si atom was replaced in each of 4 of its planes. At each site, PET-MAD relaxed 32 starts up to 1.5 Å off the site, and DFT the lowest one or two that stayed within 2.4 Å of it and left the other atoms on theirs. Any structure in which whole planes of the film had slid was set aside, even if lower, since these values are for the unfaulted film. The guest may be lower between the atoms, on top of the face, or where a neighbour has filled the site, none of which is sought here, and nor is any barrier.", "known_errors": ["Our check against measurements, mostly quoted ones, had only lone atoms in pure metals, with no halogen and only two on a lattice site. It added the interstitials' zero-point energies. For the deepest H's energy against the enthalpy of solution in the bulk, in 14 cases (H), rev-vdW-DF2 was off by a mean 0.11 eV (24% of their mean size), and by 21% in the changes between them, which met our mark. The first figure is 42% in RPBE, 52% in BEEF-vdW and 23% in r²SCAN+rVV10. For the face's state against the deepest, beside the enthalpy of segregation, in 15 cases (C, S, Si and H), rev-vdW-DF2 was off by a mean 0.29 eV (23% of their mean size), and by 56% in the changes between them, which missed our mark. The first figure is 25% in RPBE, 25% in BEEF-vdW and 30% in r²SCAN+rVV10. Those on a lattice site were off by 0.70 eV (50%) and 0.75 eV (79%), against measurements that we had marked beforehand as weak.", "In random samples, the differences between a case's states and tops moved by a mean 0.01 eV (1% of their mean size) and at most 0.10 eV, in 174 cases, with two more k-points each way in rev-vdW-DF2. Lone atoms' formation energies then moved by a mean 0.01 eV (1% of their mean size) and at most 0.14 eV, in 171 cases. The Bader charges' grid wasn't tested.", "Our DFT code, a second code with its own datasets, differed on the energies between states and tops by a mean 0.02 eV (1% of their mean size) and at most 0.14 eV, in 122 cases, and in r²SCAN+rVV10 by a mean 0.02 eV (1% of their mean size) and at most 0.15 eV, in 122 cases. It didn't repeat the formation energies.", "On lattice sites, a larger slab moved those differences in rev-vdW-DF2 by a mean 0.11 eV (13% of their mean size) and at most 0.53 eV, in 18 cases, and the formation energies by a mean 0.09 eV (5% of their mean size) and at most 0.59 eV, in 20 cases.", "Between the atoms, a larger slab moved those differences in rev-vdW-DF2 by a mean 0.08 eV (4% of their mean size) and at most 0.37 eV, in 9 cases, and the formation energies by a mean 0.05 eV (4% of their mean size) and at most 0.20 eV, in 9 cases.", "With three times the starts, on the same potential, 1 of 119 states and 1 of 15 tops were new or over 0.05 eV lower."], "sites": [{"site_under_the_outermost_atoms_Å": 0.0, "the_guest_lies": "in the site", "formation_energy_eV": {"rev-vdW-DF2": 1.05, "RPBE": 0.81, "BEEF-vdW": 0.83, "r²SCAN+rVV10": 1.17, "range": "0.36 eV, 37% of their mean size", "signs": "agree"}, "energy_over_that_at_6.1_Å_eV": {"rev-vdW-DF2": 0.27, "RPBE": 0.04, "BEEF-vdW": -0.04, "r²SCAN+rVV10": 0.13, "range": "0.31 eV, 258% of their mean size", "signs": "differ"}, "in_rev-vdW-DF2": {"move_off_the_site_Å": 0.24, "height_over_the_clean_face's_outermost_atoms_Å": 0.24, "nearest_neighbours_Å": {"Co": [2.42, 2.42, 2.42], "Si": [2.75, 2.75, 2.75]}, "bader_charge_e": -0.21, "largest_move_of_a_film_atom_Å": 0.07, "it_and_its_neighbours_Å": "Pd 0.00 0.00 0.24; Co -1.91 1.11 -0.75; Co 0.00 -2.21 -0.75; Co 1.92 1.11 -0.75; Si -1.89 -1.09 -1.44; Si 0.00 2.18 -1.44; Si 1.89 -1.09 -1.44"}}, {"site_under_the_outermost_atoms_Å": 1.5, "the_guest_lies": "beside or over the vacancy, rather than in it", "formation_energy_eV": {"rev-vdW-DF2": 0.62, "RPBE": 0.29, "BEEF-vdW": 0.45, "r²SCAN+rVV10": 0.67, "range": "0.38 eV, 75% of their mean size", "signs": "agree"}, "energy_over_that_at_6.1_Å_eV": {"rev-vdW-DF2": -0.15, "RPBE": -0.48, "BEEF-vdW": -0.42, "r²SCAN+rVV10": -0.36, "range": "0.33 eV, 94% of their mean size", "signs": "agree"}, "in_rev-vdW-DF2": {"move_off_the_site_Å": 2.1, "height_over_the_clean_face's_outermost_atoms_Å": 0.64, "nearest_neighbours_Å": {"Si": [2.36, 2.36, 2.36], "Co": [2.59, 2.59, 2.59]}, "bader_charge_e": -0.54, "largest_move_of_a_film_atom_Å": 0.18, "it_and_its_neighbours_Å": "Pd 0.00 0.00 0.64; Si 0.00 -2.26 -0.03; Si -1.96 1.13 -0.03; Si 1.96 1.13 -0.03; Co -1.91 -1.10 -0.73; Co 1.91 -1.10 -0.73; Co 0.00 2.21 -0.73"}}, {"site_under_the_outermost_atoms_Å": 4.5, "the_guest_lies": "in the site", "formation_energy_eV": {"rev-vdW-DF2": 0.76, "RPBE": 0.76, "BEEF-vdW": 0.87, "r²SCAN+rVV10": 1.02, "range": "0.26 eV, 30% of their mean size", "signs": "agree"}, "energy_over_that_at_6.1_Å_eV": {"rev-vdW-DF2": -0.01, "RPBE": -0.01, "BEEF-vdW": -0.01, "r²SCAN+rVV10": -0.01, "range": "0.00 eV, of values near zero", "signs": "too near zero to tell"}, "in_rev-vdW-DF2": {"move_off_the_site_Å": 0.03, "height_over_the_clean_face's_outermost_atoms_Å": -4.51, "nearest_neighbours_Å": {"Co": [2.38, 2.38, 2.38, 2.39], "Si": [2.69, 2.69, 2.69, 2.71, 2.71, 2.71]}, "bader_charge_e": -0.35, "largest_move_of_a_film_atom_Å": 0.1, "it_and_its_neighbours_Å": "Pd 0.00 0.00 -4.51; Co -1.94 -1.12 -3.70; Co 1.94 -1.12 -3.70; Co 0.00 2.24 -3.70; Co 0.00 0.00 -6.90; Si 0.00 2.19 -6.08; Si 1.90 -1.10 -6.08; Si -1.90 -1.10 -6.08; Si 0.00 -2.20 -2.93; Si -1.91 1.10 -2.93; Si 1.91 1.10 -2.93"}}, {"site_under_the_outermost_atoms_Å": 6.1, "the_guest_lies": "in the site", "formation_energy_eV": {"rev-vdW-DF2": 0.77, "RPBE": 0.77, "BEEF-vdW": 0.87, "r²SCAN+rVV10": 1.03, "range": "0.26 eV, 30% of their mean size", "signs": "agree"}, "in_rev-vdW-DF2": {"move_off_the_site_Å": 0.05, "height_over_the_clean_face's_outermost_atoms_Å": -6.05, "nearest_neighbours_Å": {"Co": [2.38, 2.38, 2.38, 2.4], "Si": [2.69, 2.69, 2.69, 2.73, 2.73, 2.73]}, "bader_charge_e": -0.34, "largest_move_of_a_film_atom_Å": 0.13, "it_and_its_neighbours_Å": "Pd 0.00 0.00 -6.05; Co 0.00 -2.24 -6.86; Co -1.94 1.12 -6.86; Co 1.94 1.12 -6.86; Co 0.00 0.00 -3.65; Si 0.00 -2.19 -4.48; Si -1.90 1.10 -4.48; Si 1.90 1.10 -4.48; Si 0.00 2.20 -7.65; Si 1.91 -1.10 -7.65; Si -1.91 -1.10 -7.65"}}], "run_times": ["rev-vdW-DF2 single points on a crystal at several volumes in VASP, 3 runs (1 to 3 atoms): 374 to 395 s each on 16 vCPUs (AMD EPYC).", "RPBE single points on a crystal at several volumes in VASP, 3 runs (1 to 3 atoms): 23 to 37 s each on 16 vCPUs (AMD EPYC).", "BEEF-vdW single points on a crystal at several volumes in VASP, 3 runs (1 to 3 atoms): 225 to 445 s each on 16 vCPUs (AMD EPYC, Intel Xeon).", "r²SCAN+rVV10 single points on a crystal at several volumes in VASP, 3 runs (1 to 3 atoms): 84 to 367 s each on 16 vCPUs (AMD EPYC).", "a search with the learned potential PET-MAD, 5 runs (48 atoms): 49 to 90 s each on 16 vCPUs (AMD EPYC).", "rev-vdW-DF2 relaxation of a slab in VASP, with the learned potential PET-MAD choosing the steps, 8 runs (48 atoms): 258 to 437 s each on 16 vCPUs (AMD EPYC, Intel Xeon).", "rev-vdW-DF2 single point on a slab in VASP, with Bader's charges by critic2, 5 runs (48 atoms): 358 to 617 s each on 16 vCPUs (AMD EPYC, Intel Xeon).", "RPBE, BEEF-vdW and r²SCAN+rVV10 single points on a slab in VASP, 5 runs (48 atoms): 1,262 to 1,688 s each on 16 vCPUs (AMD EPYC, Intel Xeon).", "rev-vdW-DF2 test for spin in VASP, 5 runs (48 atoms): 468 to 1,399 s each on 16 vCPUs (AMD EPYC, Intel Xeon)."]}